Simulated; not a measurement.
{"formula": "CaS", "space_group": "Fm-3m", "property": "the optical frequencies, with the atoms that move in each", "method": {"name": "lattice dynamics at Γ, starting from the crystal as relaxed in optB88-vdW", "program": "VASP 6.6.1", "run_in": "optB88-vdW", "as_run": ["VASP calculated the vibrations at Γ from displacements in optB88-vdW, for the relaxed crystal."], "in_general": "The harmonic frequencies at the zone centre of the primitive cell are calculated in the ground state's own method and magnetic order, for a metal or an insulator. They leave out the longitudinal shift, anharmonicity and the rest of the zone, so they can't show that a crystal is stable. Against 15 or more crystals' measurements, r²SCAN's and HSE06's highest frequency was typically 2 or 3% off, more if soft. Our DFT code gives the force constants, or VASP the forces on displaced atoms, from which our own scripts take them. The scripts impose the crystal's symmetry and the acoustic sum rule, and find the modes."}, "notes": ["VASP calculated the vibrations at Γ from displacements in optB88-vdW, for the relaxed crystal."], "structure": {"cell": {"a": 5.672}, "sites": [["Ca", "4a", 0, 0, 0], ["S", "4b", 0.5, 0.5, 0.5]], "relaxed_in": "optB88-vdW", "starting_structure": "a measured one from the Crystallography Open Database"}, "values": {"lowest_optical_vibration_at_Γ_in_cm⁻¹": 229, "highest_vibration_at_Γ_without_the_longitudinal_shift_in_cm⁻¹": 229}, "notes_on_the_results": {"notes": ["Optical vibrations at Γ in cm⁻¹: 229 (×3). Its kinetic energy is 56% S and 44% Ca. In a polar crystal these are the transverse frequencies.", "Each element's frequency in cm⁻¹, if one of its atoms moved in every primitive cell, all in step, with the other atoms held, as a root mean square over sites and directions: Ca 153 and S 171. The root mean square of all the frequencies at Γ, with the three acoustic ones as zero, is 162 cm⁻¹."]}, "run_times": {"this_calculation": ["VASP, optB88-vdW forces in one displaced cell for Γ phonons, 2 runs (2 atoms, 6×6×6 k-mesh): 19 to 26 s each on 16 vCPUs (AMD EPYC)."]}}